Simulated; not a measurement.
{"material": "amorphous Ti₀.₉Si₀.₁O₂ on 3C-SiC", "family": "amorphous insulators on silicon, germanium and other cubic channels", "design": {"channel": "3C-SiC", "host": "Ti", "guest": "Si", "share": 0.1, "nitrogen": 0}, "what": "one periodic stack of amorphous Ti₀.₉Si₀.₁O₂ and 3C-SiC(001), with two interfaces", "formula": "Ti25C60O76Si73", "method": "A stack is periodic, with two abrupt interfaces on 3C-SiC(001), and has no native oxide, interlayer, hydrogen or fixed charge. Both of the channel's faces end in Si. The insulator has just enough extra anions to take the electrons of the faces' cut bonds. The insulator was melted and quenched between the faces by the learned potential PET-MAD, with every mass set to 25 u, under restraints that keep the channel whole, its back bonds free of anions, the anions apart and the film unpolarised. Then r²SCAN relaxed it for up to about eight steps at one k-point, with the channel's inner planes held, and lined up the two sides by the potentials at their atoms. The insulator's edges are medians over 6 cells of the glass alone, which PET-MAD quenched and r²SCAN relaxed. They are from PBE0 with 1/ε∞ of exact exchange, in one snapshot of PET-MAD's zero-point and 300 K vibrations. The channel's edges are HSE06's at r²SCAN's lattice, with the valence edge raised as spin–orbit coupling raises r²SCAN's. The code is our DFT code, but for the channel's lattice and spin–orbit shift and the glass's ε∞, which are VASP's.", "check_against_measurements": {"summary": "This method failed its check, against internal photoemission from one group on 12 channels and photoemission from seven groups on silicon. Between channels, a change in the insulator's conduction edge over the channel's valence edge was 0.68 eV off (root mean square), where 0.5 was allowed and predicting no change gives 0.70. A change of insulator was 0.69 eV off for electrons, against 0.64, and 0.87 for holes, against 0.92. Without silica, both were about twice as far off as predicting no change. Against internal photoemission, the conduction edges of insulators other than silica lay 0.5 eV too low on silicon, on average, and 0.5 eV too high on germanium. Barriers for holes were 0.7 eV too high on average, and Al₂O₃'s and HfO₂'s on silicon 0.9 to 2.3 eV too high. Nine of the alloy channels weren't compared, SiGe among them. The channel's gap, which the barrier for electrons subtracts, is unchecked, as are the density, the permittivity and the bonds.", "properties": {}}, "caveats": ["The potential feels no long-range field, and it sets where the ions near the interface end up, and so the interface's dipole. Melting eight pairs again in r²SCAN moved their mean barriers by up to 0.7 eV, and the standard errors leave that out.", "A stack has a gap if r²SCAN gives it over 0.3 eV at its one k-point. The others are averaged in, and the mean is unsound if they are the majority.", "By our own rule, a cell is partly crystallised if its cations' strongest Bragg peak is over half a perfect crystal's. Glassy ones have 0.15 to 0.4 of it, and some lie between.", "The hybrid's gaps of these glasses can miss those of real films by about 2 eV either way. Silica's is 9.9 eV against a measured 8.9 (Afanas'ev and Stesmans, 2000)."], "this_stack": {"electron_barrier_ev": 0.928, "hole_barrier_ev": 1.852, "r2scan_gap_at_one_k_point_ev": 1.918}, "mean_of_all_stacks": {"electron_barrier_ev": 0.934, "hole_barrier_ev": 1.845, "percent_with_a_gap": 100.0}, "partly_crystallised": false, "strongest_bragg_peak_of_the_cations": 0.309, "mean_atom_of_the_channel_faces": {"bonds_to_insulator_anions": 2.0, "bonds_to_insulator_cations": 0.0, "bonds_along_the_face": 0.0, "share_with_under_four_bonds": 0.0}, "largest_force_left_ev_angstrom": 0.236, "quench_ps": 13.8, "structure_from_learned_potential": {"lattice_angstrom": [[8.708, 4.354, 0.0], [-4.354, 8.708, 0.0], [0.0, 0.0, 30.061]], "sites_fractional": [["Si", 0.0165, 0.0054, 0.4308], ["Si", 0.3032, 0.0985, 0.4317], ["Si", 0.2109, 0.4021, 0.4308], ["Si", 0.4998, 0.501, 0.4327], ["Si", 0.3632, 0.7983, 0.4372], ["Si", 0.7306, 0.9057, 0.4373], ["Si", 0.5963, 0.1935, 0.4312], ["Si", 0.9047, 0.3117, 0.4423], ["Si", 0.792, 0.5971, 0.4326], ["Si", 0.0837, 0.6934, 0.4295], ["C", 0.2555, 0.2496, 0.3968], ["C", 0.3474, 0.947, 0.3971], ["C", 0.4459, 0.6559, 0.4006], ["C", 0.5505, 0.3491, 0.3977], ["C", 0.6525, 0.0428, 0.3985], ["C", 0.7507, 0.7517, 0.3992], ["C", 0.8494, 0.4475, 0.3995], ["C", 0.9536, 0.1588, 0.4004], ["C", 0.0499, 0.8494, 0.3954], ["C", 0.1479, 0.5475, 0.3957], ["Si", 0.1005, 0.2026, 0.3624], ["Si", 0.1999, 0.8992, 0.3605], ["Si", 0.2993, 0.6016, 0.3617], ["Si", 0.4021, 0.2999, 0.361], ["Si", 0.5011, 0.9954, 0.3625], ["Si", 0.5979, 0.7036, 0.3634], ["Si", 0.7015, 0.3987, 0.3622], ["Si", 0.8033, 0.1023, 0.3632], ["Si", 0.8985, 0.8005, 0.3611], ["Si", 0.9973, 0.4968, 0.3616], ["C", 0.15, 0.05, 0.3259], ["C", 0.45, 0.15, 0.3259], ["C", 0.35, 0.45, 0.3259], ["C", 0.65, 0.55, 0.3259], ["C", 0.55, 0.85, 0.3259], ["C", 0.85, 0.95, 0.3259], ["C", 0.75, 0.25, 0.3259], ["C", 0.05, 0.35, 0.3259], ["C", 0.95, 0.65, 0.3259], ["C", 0.25, 0.75, 0.3259], ["Si", 0.0, 0.0, 0.2897], ["Si", 0.3, 0.1, 0.2897], ["Si", 0.2, 0.4, 0.2897], ["Si", 0.5, 0.5, 0.2897], ["Si", 0.4, 0.8, 0.2897], ["Si", 0.7, 0.9, 0.2897], ["Si", 0.6, 0.2, 0.2897], ["Si", 0.9, 0.3, 0.2897], ["Si", 0.8, 0.6, 0.2897], ["Si", 0.1, 0.7, 0.2897], ["C", 0.25, 0.25, 0.2535], ["C", 0.35, 0.95, 0.2535], ["C", 0.45, 0.65, 0.2535], ["C", 0.55, 0.35, 0.2535], ["C", 0.65, 0.05, 0.2535], ["C", 0.75, 0.75, 0.2535], ["C", 0.85, 0.45, 0.2535], ["C", 0.95, 0.15, 0.2535], ["C", 0.05, 0.85, 0.2535], ["C", 0.15, 0.55, 0.2535], ["Si", 0.1, 0.2, 0.2173], ["Si", 0.2, 0.9, 0.2173], ["Si", 0.3, 0.6, 0.2173], ["Si", 0.4, 0.3, 0.2173], ["Si", 0.5, 1.0, 0.2173], ["Si", 0.6, 0.7, 0.2173], ["Si", 0.7, 0.4, 0.2173], ["Si", 0.8, 0.1, 0.2173], ["Si", 0.9, 0.8, 0.2173], ["Si", 1.0, 0.5, 0.2173], ["C", 0.15, 0.05, 0.1811], ["C", 0.45, 0.15, 0.1811], ["C", 0.35, 0.45, 0.1811], ["C", 0.65, 0.55, 0.1811], ["C", 0.55, 0.85, 0.1811], ["C", 0.85, 0.95, 0.1811], ["C", 0.75, 0.25, 0.1811], ["C", 0.05, 0.35, 0.1811], ["C", 0.95, 0.65, 0.1811], ["C", 0.25, 0.75, 0.1811], ["Si", 0.0, 0.0, 0.1448], ["Si", 0.3, 0.1, 0.1448], ["Si", 0.2, 0.4, 0.1448], ["Si", 0.5, 0.5, 0.1448], ["Si", 0.4, 0.8, 0.1448], ["Si", 0.7, 0.9, 0.1448], ["Si", 0.6, 0.2, 0.1448], ["Si", 0.9, 0.3, 0.1448], ["Si", 0.8, 0.6, 0.1448], ["Si", 0.1, 0.7, 0.1448], ["C", 0.25, 0.25, 0.1086], ["C", 0.35, 0.95, 0.1086], ["C", 0.45, 0.65, 0.1086], ["C", 0.55, 0.35, 0.1086], ["C", 0.65, 0.05, 0.1086], ["C", 0.75, 0.75, 0.1086], ["C", 0.85, 0.45, 0.1086], ["C", 0.95, 0.15, 0.1086], ["C", 0.05, 0.85, 0.1086], ["C", 0.15, 0.55, 0.1086], ["Si", 0.0953, 0.1975, 0.0707], ["Si", 0.1984, 0.9003, 0.073], ["Si", 0.2996, 0.6014, 0.0738], ["Si", 0.4028, 0.3024, 0.0711], ["Si", 0.5006, 0.0042, 0.0728], ["Si", 0.597, 0.702, 0.0731], ["Si", 0.6932, 0.4011, 0.0711], ["Si", 0.8021, 0.1015, 0.0705], ["Si", 0.9023, 0.8004, 0.073], ["Si", 0.9982, 0.4977, 0.0729], ["C", 0.147, 0.0457, 0.0343], ["C", 0.4537, 0.1524, 0.0335], ["C", 0.3467, 0.4551, 0.0366], ["C", 0.6397, 0.5541, 0.0342], ["C", 0.5498, 0.8541, 0.0382], ["C", 0.858, 0.9481, 0.0342], ["C", 0.7416, 0.2527, 0.0335], ["C", 0.0411, 0.3478, 0.0337], ["C", 0.9493, 0.6483, 0.0383], ["C", 0.25, 0.7505, 0.0381], ["Si", 0.0145, 0.9671, 0.9946], ["Si", 0.2978, 0.1035, 0.0012], ["Si", 0.1982, 0.3972, 0.0016], ["Si", 0.4766, 0.535, 0.9977], ["Si", 0.3946, 0.8189, 0.0033], ["Si", 0.7035, 0.8904, 0.003], ["Si", 0.6074, 0.1733, 0.9929], ["Si", 0.878, 0.3294, 0.9976], ["Si", 0.7953, 0.6124, 0.0029], ["Si", 0.105, 0.6829, 0.0034], ["O", 0.0747, 0.3577, 0.4581], ["O", 0.7274, 0.4288, 0.6265], ["O", 0.3161, 0.9686, 0.8092], ["Ti", 0.9261, 0.1605, 0.908], ["Ti", 0.673, 0.5298, 0.5814], ["Ti", 0.3305, 0.9467, 0.5928], ["O", 0.6316, 0.1212, 0.5319], ["O", 0.8861, 0.4595, 0.6912], ["O", 0.1391, 0.1553, 0.5904], ["O", 0.9308, 0.1131, 0.5192], ["O", 0.6335, 0.3735, 0.5457], ["O", 0.5043, 0.5944, 0.5906], ["O", 0.0459, 0.2967, 0.8976], ["O", 0.4366, 0.4158, 0.78], ["O", 0.3025, 0.7585, 0.6101], ["O", 0.8076, 0.1134, 0.8625], ["Ti", 0.988, 0.0573, 0.5729], ["Ti", 0.5593, 0.2875, 0.762], ["O", 0.8429, 0.4796, 0.9745], ["O", 0.4421, 0.6861, 0.9748], ["O", 0.7806, 0.0631, 0.775], ["Ti", 0.0528, 0.5323, 0.6783], ["O", 0.2556, 0.4874, 0.8488], ["Ti", 0.0775, 0.8286, 0.73], ["O", 0.4536, 0.4503, 0.9528], ["Ti", 0.3983, 0.5995, 0.6401], ["O", 0.4503, 0.146, 0.4577], ["O", 0.0357, 0.4072, 0.5673], ["Ti", 0.9688, 0.5245, 0.5267], ["O", 0.5196, 0.909, 0.7419], ["Ti", 0.1803, 0.3357, 0.5993], ["O", 0.8829, 0.9471, 0.4561], ["O", 0.7373, 0.2273, 0.4586], ["O", 0.6218, 0.9312, 0.8336], ["Ti", 0.8499, 0.3081, 0.6474], ["O", 0.8216, 0.6047, 0.5509], ["Ti", 0.6288, 0.7651, 0.7022], ["O", 0.246, 0.2503, 0.9771], ["O", 0.6454, 0.5515, 0.458], ["Ti", 0.4742, 0.8716, 0.8026], ["O", 0.1108, 0.6452, 0.5367], ["O", 0.854, 0.2076, 0.591], ["Si", 0.7025, 0.0744, 0.823], ["O", 0.5783, 0.1811, 0.8115], ["O", 0.3743, 0.9989, 0.649], ["Ti", 0.1727, 0.0631, 0.7838], ["Ti", 0.8327, 0.5295, 0.7529], ["O", 0.8686, 0.3818, 0.4943], ["O", 0.4721, 0.445, 0.6687], ["Ti", 0.1993, 0.3176, 0.8653], ["O", 0.9118, 0.5183, 0.8003], ["O", 0.5418, 0.4302, 0.8723], ["O", 0.1529, 0.2026, 0.8204], ["O", 0.3811, 0.0794, 0.5478], ["Ti", 0.8575, 0.8299, 0.6469], ["O", 0.6601, 0.8763, 0.4841], ["O", 0.3353, 0.3519, 0.565], ["O", 0.0474, 0.3218, 0.6529], ["O", 0.6588, 0.0227, 0.9741], ["O", 0.3467, 0.959, 0.9751], ["O", 0.7496, 0.7514, 0.9751], ["O", 0.7083, 0.3762, 0.7541], ["O", 0.2542, 0.8721, 0.7227], ["Ti", 0.4868, 0.2435, 0.5611], ["Ti", 0.3858, 0.9994, 0.7084], ["O", 0.2913, 0.2603, 0.656], ["O", 0.0006, 0.6918, 0.6366], ["O", 0.0087, 0.6571, 0.7248], ["O", 0.1522, 0.5421, 0.9757], ["Si", 0.4567, 0.2828, 0.6627], ["O", 0.2187, 0.7346, 0.4568], ["O", 0.1602, 0.0497, 0.4574], ["O", 0.7179, 0.7072, 0.6484], ["Ti", 0.1309, 0.7179, 0.5911], ["Ti", 0.5268, 0.9537, 0.5214], ["O", 0.8661, 0.9279, 0.5974], ["O", 0.2806, 0.139, 0.7366], ["O", 0.1684, 0.4407, 0.7193], ["O", 0.1337, 0.905, 0.5746], ["O", 0.4989, 0.8716, 0.5724], ["O", 0.3545, 0.4503, 0.4576], ["O", 0.026, 0.1688, 0.7352], ["O", 0.7937, 0.1805, 0.685], ["O", 0.0598, 0.8152, 0.9744], ["Ti", 0.7851, 0.2318, 0.5307], ["O", 0.7492, 0.9169, 0.6938], ["O", 0.3516, 0.2594, 0.8947], ["Ti", 0.1584, 0.2672, 0.7043], ["O", 0.8467, 0.2395, 0.9538], ["O", 0.4081, 0.8663, 0.4831], ["Si", 0.4851, 0.3404, 0.9141], ["O", 0.6966, 0.6699, 0.7463], ["O", 0.9429, 0.6405, 0.4595], ["Ti", 0.4302, 0.5147, 0.8303], ["O", 0.4557, 0.718, 0.6814], ["O", 0.5098, 0.1941, 0.7057], ["O", 0.9945, 0.9307, 0.687], ["O", 0.5771, 0.2354, 0.9435], ["O", 0.0068, 0.0384, 0.9458], ["O", 0.5306, 0.2225, 0.6183], ["Ti", 0.868, 0.0578, 0.7231], ["O", 0.2061, 0.5308, 0.6307], ["O", 0.4494, 0.6958, 0.8164], ["O", 0.0332, 0.9302, 0.7778]]}, "structure_after_r2scan": {"lattice_angstrom": [[8.708, 4.354, 0.0], [-4.354, 8.708, 0.0], [0.0, 0.0, 30.061]], "sites_fractional": [["Si", 0.0146, 0.0047, 0.4308], ["Si", 0.3001, 0.1006, 0.4323], ["Si", 0.2286, 0.4151, 0.4348], ["Si", 0.5128, 0.5046, 0.4318], ["Si", 0.368, 0.7991, 0.4375], ["Si", 0.7313, 0.8988, 0.4352], ["Si", 0.585, 0.1932, 0.43], ["Si", 0.8732, 0.288, 0.4406], ["Si", 0.8002, 0.5998, 0.4331], ["Si", 0.0884, 0.6953, 0.4303], ["C", 0.2524, 0.2557, 0.3993], ["C", 0.3465, 0.9484, 0.3979], ["C", 0.4511, 0.6581, 0.4003], ["C", 0.5504, 0.35, 0.3964], ["C", 0.6486, 0.0407, 0.3992], ["C", 0.7552, 0.7493, 0.3974], ["C", 0.8517, 0.4434, 0.4015], ["C", 0.9511, 0.1571, 0.3999], ["C", 0.0503, 0.8501, 0.3961], ["C", 0.1525, 0.5486, 0.3968], ["Si", 0.1003, 0.2054, 0.3631], ["Si", 0.2001, 0.8995, 0.361], ["Si", 0.3018, 0.6024, 0.3619], ["Si", 0.3999, 0.3013, 0.3613], ["Si", 0.4989, 0.9948, 0.3624], ["Si", 0.6003, 0.704, 0.3628], ["Si", 0.7021, 0.3985, 0.3621], ["Si", 0.8001, 0.1, 0.3627], ["Si", 0.9012, 0.8002, 0.3608], ["Si", 0.0011, 0.4954, 0.363], ["C", 0.15, 0.05, 0.3259], ["C", 0.45, 0.15, 0.3259], ["C", 0.35, 0.45, 0.3259], ["C", 0.65, 0.55, 0.3259], ["C", 0.55, 0.85, 0.3259], ["C", 0.85, 0.95, 0.3259], ["C", 0.75, 0.25, 0.3259], ["C", 0.05, 0.35, 0.3259], ["C", 0.95, 0.65, 0.3259], ["C", 0.25, 0.75, 0.3259], ["Si", 0.0, 0.0, 0.2897], ["Si", 0.3, 0.1, 0.2897], ["Si", 0.2, 0.4, 0.2897], ["Si", 0.5, 0.5, 0.2897], ["Si", 0.4, 0.8, 0.2897], ["Si", 0.7, 0.9, 0.2897], ["Si", 0.6, 0.2, 0.2897], ["Si", 0.9, 0.3, 0.2897], ["Si", 0.8, 0.6, 0.2897], ["Si", 0.1, 0.7, 0.2897], ["C", 0.25, 0.25, 0.2535], ["C", 0.35, 0.95, 0.2535], ["C", 0.45, 0.65, 0.2535], ["C", 0.55, 0.35, 0.2535], ["C", 0.65, 0.05, 0.2535], ["C", 0.75, 0.75, 0.2535], ["C", 0.85, 0.45, 0.2535], ["C", 0.95, 0.15, 0.2535], ["C", 0.05, 0.85, 0.2535], ["C", 0.15, 0.55, 0.2535], ["Si", 0.1, 0.2, 0.2173], ["Si", 0.2, 0.9, 0.2173], ["Si", 0.3, 0.6, 0.2173], ["Si", 0.4, 0.3, 0.2173], ["Si", 0.5, 1.0, 0.2173], ["Si", 0.6, 0.7, 0.2173], ["Si", 0.7, 0.4, 0.2173], ["Si", 0.8, 0.1, 0.2173], ["Si", 0.9, 0.8, 0.2173], ["Si", 1.0, 0.5, 0.2173], ["C", 0.15, 0.05, 0.1811], ["C", 0.45, 0.15, 0.1811], ["C", 0.35, 0.45, 0.1811], ["C", 0.65, 0.55, 0.1811], ["C", 0.55, 0.85, 0.1811], ["C", 0.85, 0.95, 0.1811], ["C", 0.75, 0.25, 0.1811], ["C", 0.05, 0.35, 0.1811], ["C", 0.95, 0.65, 0.1811], ["C", 0.25, 0.75, 0.1811], ["Si", 0.0, 0.0, 0.1448], ["Si", 0.3, 0.1, 0.1448], ["Si", 0.2, 0.4, 0.1448], ["Si", 0.5, 0.5, 0.1448], ["Si", 0.4, 0.8, 0.1448], ["Si", 0.7, 0.9, 0.1448], ["Si", 0.6, 0.2, 0.1448], ["Si", 0.9, 0.3, 0.1448], ["Si", 0.8, 0.6, 0.1448], ["Si", 0.1, 0.7, 0.1448], ["C", 0.25, 0.25, 0.1086], ["C", 0.35, 0.95, 0.1086], ["C", 0.45, 0.65, 0.1086], ["C", 0.55, 0.35, 0.1086], ["C", 0.65, 0.05, 0.1086], ["C", 0.75, 0.75, 0.1086], ["C", 0.85, 0.45, 0.1086], ["C", 0.95, 0.15, 0.1086], ["C", 0.05, 0.85, 0.1086], ["C", 0.15, 0.55, 0.1086], ["Si", 0.0962, 0.1976, 0.0712], ["Si", 0.1989, 0.8999, 0.0733], ["Si", 0.3002, 0.601, 0.0736], ["Si", 0.403, 0.3022, 0.0713], ["Si", 0.501, 0.0032, 0.0731], ["Si", 0.5969, 0.7011, 0.0732], ["Si", 0.6939, 0.4008, 0.0713], ["Si", 0.8028, 0.1008, 0.0708], ["Si", 0.9029, 0.8002, 0.073], ["Si", 0.9983, 0.4978, 0.073], ["C", 0.1488, 0.046, 0.0356], ["C", 0.4544, 0.1515, 0.0345], ["C", 0.3484, 0.4544, 0.0364], ["C", 0.64, 0.5531, 0.0347], ["C", 0.5504, 0.8533, 0.0388], ["C", 0.8594, 0.9484, 0.0345], ["C", 0.7435, 0.2515, 0.0341], ["C", 0.0421, 0.3476, 0.0343], ["C", 0.9493, 0.6479, 0.0386], ["C", 0.2497, 0.7504, 0.0385], ["Si", 0.0186, 0.9682, 0.9961], ["Si", 0.2989, 0.1029, 0.0022], ["Si", 0.1986, 0.3976, 0.0022], ["Si", 0.4788, 0.534, 0.9978], ["Si", 0.3951, 0.8181, 0.0042], ["Si", 0.7044, 0.8894, 0.0039], ["Si", 0.6084, 0.1714, 0.9956], ["Si", 0.8804, 0.3284, 0.9988], ["Si", 0.7953, 0.6112, 0.0036], ["Si", 0.1045, 0.6836, 0.004], ["O", 0.1295, 0.4085, 0.4765], ["O", 0.809, 0.3919, 0.6272], ["O", 0.3747, 0.9416, 0.8193], ["Ti", 0.9578, 0.1704, 0.9105], ["Ti", 0.7355, 0.4685, 0.5792], ["Ti", 0.3935, 0.8832, 0.6015], ["O", 0.682, 0.0592, 0.5344], ["O", 0.9515, 0.4085, 0.6988], ["O", 0.19, 0.1016, 0.598], ["O", 0.9815, 0.0285, 0.5284], ["O", 0.6936, 0.3079, 0.5499], ["O", 0.5783, 0.544, 0.6005], ["O", 0.0718, 0.3138, 0.8999], ["O", 0.4951, 0.3899, 0.7783], ["O", 0.3652, 0.7003, 0.6242], ["O", 0.8483, 0.1128, 0.8651], ["Ti", 0.0474, 0.991, 0.5817], ["Ti", 0.6121, 0.255, 0.7625], ["O", 0.8419, 0.4774, 0.9757], ["O", 0.4418, 0.6855, 0.9759], ["O", 0.8429, 0.0216, 0.7819], ["Ti", 0.1184, 0.478, 0.6873], ["O", 0.2895, 0.4709, 0.8401], ["Ti", 0.1412, 0.7756, 0.7419], ["O", 0.461, 0.4552, 0.9512], ["Ti", 0.4697, 0.5438, 0.6488], ["O", 0.4453, 0.1485, 0.4587], ["O", 0.0933, 0.3461, 0.572], ["Ti", 0.0425, 0.461, 0.528], ["O", 0.5771, 0.8638, 0.7518], ["Ti", 0.2388, 0.2806, 0.6046], ["O", 0.8741, 0.9624, 0.4561], ["O", 0.7193, 0.2349, 0.4586], ["O", 0.6819, 0.9056, 0.8429], ["Ti", 0.9148, 0.2606, 0.6498], ["O", 0.8745, 0.5348, 0.5455], ["Ti", 0.6917, 0.7129, 0.7159], ["O", 0.2488, 0.2503, 0.9786], ["O", 0.6559, 0.5489, 0.4586], ["Ti", 0.5323, 0.8463, 0.8129], ["O", 0.1588, 0.5951, 0.5482], ["O", 0.9087, 0.1506, 0.5955], ["Si", 0.7535, 0.0486, 0.827], ["O", 0.6245, 0.1434, 0.811], ["O", 0.4543, 0.937, 0.6569], ["Ti", 0.226, 0.0234, 0.7926], ["Ti", 0.9019, 0.4765, 0.7607], ["O", 0.9226, 0.2921, 0.4941], ["O", 0.5355, 0.3818, 0.6761], ["Ti", 0.2126, 0.3133, 0.8619], ["O", 0.9841, 0.4384, 0.8068], ["O", 0.5675, 0.4074, 0.8732], ["O", 0.1794, 0.1589, 0.8288], ["O", 0.435, 0.0267, 0.559], ["Ti", 0.9168, 0.7761, 0.6593], ["O", 0.675, 0.8333, 0.4807], ["O", 0.3979, 0.2997, 0.5724], ["O", 0.1088, 0.2703, 0.6587], ["O", 0.6594, 0.0222, 0.9756], ["O", 0.3474, 0.9583, 0.9766], ["O", 0.7497, 0.7503, 0.9763], ["O", 0.7701, 0.3309, 0.7577], ["O", 0.3125, 0.8277, 0.7293], ["Ti", 0.5448, 0.1866, 0.5665], ["Ti", 0.4499, 0.9532, 0.7162], ["O", 0.3526, 0.1961, 0.6614], ["O", 0.0636, 0.6387, 0.6481], ["O", 0.0813, 0.5989, 0.7363], ["O", 0.1522, 0.5429, 0.9767], ["Si", 0.518, 0.2215, 0.667], ["O", 0.2229, 0.7381, 0.4584], ["O", 0.1566, 0.0522, 0.4575], ["O", 0.7857, 0.6489, 0.6657], ["Ti", 0.1935, 0.6564, 0.6029], ["Ti", 0.559, 0.9032, 0.5229], ["O", 0.9232, 0.8714, 0.6092], ["O", 0.3435, 0.0948, 0.7456], ["O", 0.2327, 0.3777, 0.7272], ["O", 0.1987, 0.8467, 0.5877], ["O", 0.5355, 0.7984, 0.5706], ["O", 0.3767, 0.4565, 0.4589], ["O", 0.0888, 0.1078, 0.7409], ["O", 0.8535, 0.1381, 0.6892], ["O", 0.0584, 0.8161, 0.9754], ["Ti", 0.8445, 0.159, 0.5356], ["O", 0.8004, 0.8729, 0.7024], ["O", 0.3579, 0.261, 0.8957], ["Ti", 0.2204, 0.208, 0.7097], ["O", 0.8599, 0.239, 0.954], ["O", 0.4222, 0.8647, 0.4833], ["Si", 0.4936, 0.3365, 0.9157], ["O", 0.774, 0.6272, 0.7602], ["O", 0.9475, 0.6464, 0.4584], ["Ti", 0.469, 0.4878, 0.8282], ["O", 0.5246, 0.6505, 0.6942], ["O", 0.5707, 0.1363, 0.7107], ["O", 0.0461, 0.8728, 0.6998], ["O", 0.5814, 0.2353, 0.9466], ["O", 0.0301, 0.0455, 0.9481], ["O", 0.5984, 0.1676, 0.6232], ["Ti", 0.919, 0.0137, 0.7282], ["O", 0.2672, 0.4726, 0.6381], ["O", 0.505, 0.6698, 0.8228], ["O", 0.1058, 0.8738, 0.7907]]}, "definitions": "The barrier for holes is the channel's valence edge less the insulator's, and that for electrons is the insulator's conduction edge less the channel's. By our own rule, the glass's valence edge passes over one filled level for every 20 anions, which in oxides usually puts it 0.2 to 0.7 eV under the highest, and with nitrogen can put it further. Its conduction edge passes over up to as many empty levels that are spread over fewer than ten atoms.", "run_times": ["r²SCAN and HSE06 on the channel's crystal in our DFT code (8 atoms): 9 s on 16 vCPUs (AMD EPYC).", "melt, quench and vibrations of the glass with PET-MAD, 6 runs (108 atoms): 3,238 to 3,544 s each on 4 vCPUs (AMD EPYC).", "r²SCAN relaxation of the glass in our DFT code, 6 runs (108 atoms): 211 to 749 s each on 16 vCPUs (AMD EPYC, Intel Xeon).", "levels of the glass in our DFT code, once with HSE06 and twice with dielectric-dependent PBE0, 6 runs (108 atoms): 334 to 877 s each on 16 vCPUs (AMD EPYC, Intel Xeon).", "melt and quench of the insulator on the channel with PET-MAD, 10 runs (234 atoms): 900 to 1,662 s each on 16 vCPUs (AMD EPYC, Intel Xeon).", "r²SCAN relaxation of the stack in our DFT code, 10 runs (234 atoms): 97 to 421 s each on 16 vCPUs (AMD EPYC, Intel Xeon)."]}